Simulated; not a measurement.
{"formula": "LiBa2B5O10", "space_group": "P2_1/m", "property": "refractive index and optical absorption", "method": {"name": "r²SCAN by independent particles, moved to HSE06's gap, without excitons, local fields, phonons or spin–orbit coupling", "program": "dft", "known_error": "In our tests on 54 crystals with direct gaps over 1.2 eV, it missed the refractive index measured below the gap by 3% on average, while Abbe numbers were about a quarter too high, and absorption near the edge was often only half the measured."}, "notes": ["The onsets share the error of HSE06's gap. In our tests on 19 crystals other than halides to which it gave over 6 eV, HSE06 missed the measured gap, mostly an edge of absorption, by 0.65 eV on average, and was usually too narrow.", "The remaining notes are on the crystal's structure and ground state.", "The gap in r²SCAN is typically 20 to 30% too narrow, by our tests."], "structure": {"cell": {"a": 4.416, "b": 14.581, "c": 6.719, "beta": 104.31}, "sites": [["Li", "2e", 0.0125, 0.25, 0.0229], ["Ba", "4f", 0.3338, 0.5885, 0.6966], ["B", "2e", 0.2334, 0.25, 0.4974], ["B", "4f", 0.0484, 0.5796, 0.1779], ["B", "4f", 0.44, 0.1637, 0.8239], ["O", "2e", 0.0529, 0.25, 0.3053], ["O", "2e", 0.3775, 0.25, 0.9167], ["O", "4f", 0.1715, 0.5131, 0.3096], ["O", "4f", 0.2201, 0.6454, 0.1052], ["O", "4f", 0.2779, 0.0868, 0.8973], ["O", "4f", 0.3319, 0.1678, 0.5974]], "relaxed_in": "r²SCAN", "starting_structure": "a calculated one from the Materials Project"}, "values": {"refractive_index_at_long_wavelengths": 1.66, "electronic_permittivity": 2.75, "refractive_index_at_589_nm": 1.67, "refractive_index_at_589_nm_by_polarisation": {"at 32° from c": 1.65, "along b": 1.67, "at 47° from a": 1.68}, "birefringence_at_long_wavelengths": 0.029, "birefringence_at_589_nm": 0.03, "abbe_number": 72, "onset_of_direct_absorption_at_1_per_μm_eV": 7.19, "onset_above_band_gap_eV": 0.52, "onset_of_direct_absorption_at_10_per_μm_eV": 8.12, "direct_absorption_at_589_nm_per_μm": 0, "efficiency_of_an_ideal_solar_cell_0.5_μm_thick_by_direct_absorption_percent": 0.0}, "ground_state": {"method": "r²SCAN", "program": "dft", "energy_above_hull_meV_per_atom": 0, "magnetic_order": "none"}, "notes_on_the_results": {"notes": ["Every transition is moved up by 1.17 eV, which makes the least direct gap 6.96 eV, as in HSE06. The band gap in HSE06 is 6.67 eV, and without phonons nothing is absorbed between the two.", "The transition across r²SCAN's least direct gap, at Γ, is weak: its Kane energy 2|p|²/m is 0.41 eV, as a mean over polarisations. That is summed over the 2 transitions within about 0.03 eV of the lowest. The first transition at that point whose mean Kane energy is 1 eV or more lies 1.39 eV higher.", "Some polarisation reaches 1 per μm at 7.00 eV, and at 7.42 eV all of them do, a spread of 0.41 eV. The first polarisation lies perpendicular to the bc plane and the last at 4° from c, 88° apart.", "Up to 14 eV, the mean ε₂, smoothed, has a peak of 3.2 at 11.0 eV."]}, "run_times": {"this_property": ["HSE06 single point with band energies (36 atoms, 18 k-points, bands at 7 k-points): 28 s on 16 vCPUs (AMD EPYC).", "r²SCAN single point with independent-particle optics, 2 runs (36 atoms, 42 k-points): 20 s (1 k-point for the optics, 88 empty bands) and 7.3 min (122 empty bands) on 16 vCPUs (AMD EPYC).", "Together these used 2.2 vCPU-hours."]}}